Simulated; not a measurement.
{"formula": "Ag2Ga2TeSe3", "space_group": "C2", "property": "self-trapping of a carrier as a small polaron", "of": {"carrier": "electron"}, "method": {"name": "r²SCAN+rVV10 supercell at one k-point, searched from several distortions in PBEsol, with the carrier's self-interaction avoided by taking its energy from an orbital of the distorted, neutral cell and its forces from a run with a twentieth of it", "program": "VASP 6.6.1, with our DFT code for the permittivities", "known_error": "In 34 cases in oxides and halides, of which only three were free holes, it agreed with measurement on whether a carrier traps itself."}, "notes": ["A starting distortion around a single atom was calculated for Ga, and for no other element.", "Only a few of the crystal's bonds and sites were distorted, so a trap elsewhere isn't ruled out.", "The values leave out spin–orbit coupling.", "The remaining notes are on the crystal's structure and ground state.", "r²SCAN+rVV10 puts Cu's and Ag's filled d levels too high, so such a compound's gap is typically 0.6 to 1.1 eV too narrow, and can close."], "structure": {"cell": {"a": 12.629, "b": 6.01, "c": 6.144, "beta": 117.71}, "sites": [["Ag", "4c", 0.1343, 0, 0.8754], ["Ga", "4c", 0.1276, 0.4748, 0.3867], ["Te", "2a", 0, 0.7146, 0], ["Se", "2b", 0, 0.2561, 0.5], ["Se", "4c", 0.251, 0.2306, 0.286]], "relaxed_in": "r²SCAN+rVV10", "starting_structure": "a calculated one from the Materials Project"}, "values": {"trapping_energy_eV": 0.0}, "ground_state": {"method": "r²SCAN+rVV10", "program": "our DFT code", "energy_above_hull_meV_per_atom": 12, "magnetic_order": "none"}, "notes_on_the_results": {"notes": ["The supercell has 48 atoms, and its images lie 11.1 Å apart. In that cell, at one mean-value k-point, away from Γ, VASP relaxed two starting distortions with PBEsol, in which none bound the electron, and then the likeliest of them with r²SCAN+rVV10. In r²SCAN+rVV10, at that k-point, the undistorted cell's lowest empty orbital is 41% on Se, 31% on Ga, 17% on Ag and 12% on Te, counting only what lies within spheres about the atoms, which would miss much of it if it is s-like.", "No self-trapped electron was found. From the likeliest starting structure it spread too far to count as localised in both functionals, even when the forces that it exerts on the atoms were artificially increased. So the trapping energy is given as 0. A large polaron, wider than the cell, isn't ruled out."]}, "run_times": {"this_property": ["Our DFT code, r²SCAN single point, 2 runs (8 atoms): 11 s (48 k-points) and 19 s (200 k-points) on 4 vCPUs.", "Our DFT code, r²SCAN single point with band energies, 2 runs (8 atoms, 120 k-points): 8 s (bands at 5 k-points) and 81 s (bands at 194 k-points) on 4 vCPUs.", "Our DFT code, r²SCAN DFPT Γ-point phonons, permittivity and Born charges with their ground state (8 atoms, 120 k-points, 7×7×7 k-mesh for the density and further k-points of its own for the field's response): 2.9 min on 16 vCPUs (AMD EPYC).", "pydefect, finite-size charge corrections: 2 s on 4 vCPUs (Intel Xeon)."]}}